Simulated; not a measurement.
{"formula": "V4WMo", "space_group": "F-43m", "property": "orbital make-up of the electronic states", "method": {"name": "r²SCAN, with Löwdin's projections of the states", "program": "our DFT code", "known_error": "In our tests on 61 crystals, our DFT code and VASP agreed within 0.05 eV on a centre and 1 point on a share nine times in ten, but another choice of orbitals often changes a share by 10 to 60% of itself, and typically moves a centre by 0.1 eV, or by 0.3 for an early metal's d and 0.7 for a metal's p."}, "notes": ["Our DFT code projects the states on free atoms' orbitals, made orthogonal by Löwdin's method, and our own script averages over energy, so counts and shares are approximate.", "A shell's centre is the mean energy of the middle 80% of its filled states, over all its element's atoms, and its marks are the means around their 10% and 90% points. Its count includes its share of the bonds, so a formally empty shell has one too.", "Energies are from the Fermi level, and states are counted down to −17 eV. A shell may have gaps between its marks, so its centre is a mean and needn't be a level. Weight in a distant band can pull a mark far out, and the centre too.", "Densities of states are of both spins, and are converged to about 5%, except beside narrow peaks and in dips. Those at the Fermi level are averaged over about 0.1 eV, so beside a steep edge they take in its tail.", "The rest of the states lies in shells that aren't named, such as most elements' outer s, or in no orbital, as between the atoms. Most metals' empty p shells aren't projected on, so their neighbours' counts and shares take in part of that weight.", "These states are calculated without spin–orbit coupling, which would split W 5d."], "values": {"filled_shells": {"V 3d": {"electrons_per_atom": 4.0, "centre_eV": -1.84, "lower_mark_eV": -3.7, "upper_mark_eV": -0.7}, "W 5d": {"electrons_per_atom": 4.9, "centre_eV": -2.35, "lower_mark_eV": -4.0, "upper_mark_eV": -1.1}, "Mo 4d": {"electrons_per_atom": 5.2, "centre_eV": -2.35, "lower_mark_eV": -4.0, "upper_mark_eV": -1.1}}, "states_at_the_fermi_level_per_eV_per_atom": 0.5, "mean_states_per_eV_per_atom_in_ranges_from_the_fermi_level": {"−1.5 to 0 eV": 1.14, "−0.3 to 0 eV": 0.49, "0 to 0.3 eV": 0.61, "0 to 1.5 eV": 1.04}, "shares_at_the_fermi_level_percent": {"V 3d": 63, "Mo 4d": 15, "W 5d": 13, "the rest": 8}, "states_at_the_fermi_level_per_eV_per_atom_of_its_element": {"V 3d": 0.47, "W 5d": 0.4, "Mo 4d": 0.44}}, "structure": {"cell": {"a": 6.969}, "sites": [["V", "16e", 0.625, 0.625, 0.625], ["W", "4a", 0, 0, 0], ["Mo", "4c", 0.25, 0.25, 0.25]], "relaxed_in": "r²SCAN", "starting_structure": "a calculated one from the Alexandria database"}, "ground_state": {"method": "r²SCAN", "program": "our DFT code", "energy_above_hull_meV_per_atom": 62, "magnetic_order": "none"}, "notes_on_the_results": {"notes": ["Within 1.5 eV of the Fermi level the density of states, per eV and atom and averaged over about 0.1 eV, is highest (2.13) at −1.20 eV. It stays above half of that from −2.58 to −0.68 eV, which reaches beyond those 1.5 eV. Within 1.5 eV of the Fermi level it is lowest (0.31) at −0.45 eV."]}, "run_times": {"this_property": ["Our DFT code, r²SCAN single point with density of states (6 atoms, 9×9×9 k-mesh, 16×16×16 k-mesh for the density of states): 23 s on 4 vCPUs (AMD EPYC)."]}}